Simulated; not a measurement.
{"property": "capture of carriers at a defect's level", "host": "zinc-blende ZnS", "formula": "ZnS", "space_group": "F-43m", "defect": "S on a site of Zn", "symbol": "S_Zn", "level": "(0/-1)", "series": ["Capture at the levels of S_Zn in zinc-blende ZnS", "Capture at the (0/-1) level of S_Zn in zinc-blende ZnS, alone and with a neighbouring defect", "Capture at the (0/-1) level of defects on a site of Zn in zinc-blende ZnS", "Capture at the (0/-1) level of S on a cation's site, in several hosts"], "method": "Every value is calculated by DFT, and not measured, in our plane-wave PAW DFT code. Each is under its method's name: the screened hybrid HSE06; DD-r²SCAN, which is r²SCAN with a share of 1/ε∞ = 0.184 of unscreened exact exchange; the middle-range hybrid HISS; or plain r²SCAN, whose gap is too narrow. The cell has 216 sites, on r²SCAN's lattice, with one mean-value k-point and smooth cutoffs centred on 300 eV (HSE06 and HISS) and 360 eV (DD-r²SCAN and r²SCAN). Each charge's start came from a search of many sites, shapes and spins in r²SCAN and HSE06. HSE06 relaxed those starts. To find two states that a downhill path joins, one charge's structure is then given the other charge and relaxed. Each method relaxed both states at those spins, and followed each along the line through the minima, with closed shells kept unpolarised. Lower electronic states were searched for at both minima's structures, and not at the other points. The points take a looser SCF tolerance than the default, which moved a test's energy by under 0.2 meV. Where the carrier leaves its orbital on the defect, the difference of the two curves is extended as a straight line. Levels have Kumagai and Oba's correction (Phys. Rev. B 89, 195205), and count from that method's own band edges. The ions beyond the cell are added, as a second vibration that a point charge displaces, to the relaxation energies, Huang–Rhys factors, light, barriers and cross-sections. Cross-sections follow Alkauskas, Yan and Van de Walle (Phys. Rev. B 90, 075202), on each method's anharmonic curves. All take HSE06's electron–phonon coupling with the bands within 26 meV of the edge, uncorrected for the cell's charge, and a point charge's Sommerfeld factor at HSE06's harmonic mean mass. That analysis is by our own code. There is no spin–orbit coupling, dispersion term, vibrational entropy or narrowing of the gap by vibrations.", "lab_check": {"result": "This kind missed most of the marks that were set before it was compared with measurements. Only its levels passed. The figures are HSE06's, mostly for Si, Ge and GaN, and no gate oxide or silicon nitride was checked.", "levels": "Passed in HSE06 and DD-r²SCAN, and missed in the other two. 55 of 57 were found, and missed by 0.13 eV on average (10% of the gap), and by up to 0.67. DD-r²SCAN's missed by 0.13, HISS's by 0.18 and r²SCAN's by 0.28. Differences within a host missed by 0.14 eV, which is 90% of their mean size, though those over 0.2 eV had the right sign in 93% of pairs. The only three in oxides (Ga₂O₃ and ZnO) were all about 0.4 eV too shallow (34 to 71% of their depth). HSE06's gaps of GaN and AlN are 8% too narrow, and the other hybrids' 5 to 16% too wide. Oxides' gaps may be further off.", "relaxation_energies": "Missed. 20 were too large by 0.17 eV on average (53% of the measured mean), as an offset and not a factor, and the other hybrids' were larger still. In GaN about 0.07 eV of that comes from how the measured ones are defined. Changes within a host were good to 28%, and those over 0.1 eV had the right sign in 96% of pairs. Ten phonon energies were 37% too low, largely as they leave out the ions beyond the cell.", "light": "Missed. All 16 energies were too low, by 0.45 eV on average (17%; DD-r²SCAN's missed by 12% and HISS's by 11%) and by up to 1.3 in ZnO, though changes over 0.2 eV within a host all had the right sign. Ten widths in GaN were within 11% on average, but their order was unreliable.", "cross_sections": "Missed badly. 30 of 44 got a value. The 16 that release under three times their relaxation energy were off by a median factor of 10, and by up to 10⁵. The other 14 were off by a median factor of about 6,000, and by up to 10¹⁰ or more, nearly all too low, as were all 7 at attractive centres.", "barriers": "Missed. The cross-sections' own had a value for only 11, which missed by 0.02 eV on average, or as much as their size. Of the 16 classical barriers on the curves, 8 were under 0.1 eV, and the rest were 0.12 to 2.3 eV. So a high barrier or a small cross-section here doesn't show that the real capture is slow."}, "known_error": "A random sample, of 69 levels of 25 defects, was repeated in HSE06 in a cell about twice as large, at one k-point. In gaps over 2 eV the levels moved by 0.3% of the gap on average, the relaxation energies by 1.5% of their mean and the barriers by 5% of theirs. In narrower gaps those were 1.3%, 7% and 27%, the last mostly in a few cases. Cross-sections typically moved under twofold, but at worst by over 10⁵ (in Ge). By the later, fuller set of those repeats, about one in nine distances between the minima, and one in seven Huang–Rhys factors, moved by 10% or more. Searching 26 crossings in all coordinates changed their barriers by about 20% of their mean, and lowered 5 by over 0.1 eV. In a small cell, VASP's HSE06 repeated 172 sums of the two relaxation energies to 0.3% of their mean in the wider gaps, and to 0.5% in the narrower. In one more it ended in another electronic state, and was 55% higher. A barrier that rests on an extended curve is rough. Searching 47 defects again, with three times the random moves, found a state that was over 0.1 eV lower at 5 of their 154 stable charges (3%), all in oxides.", "definitions": "Q is the mass-weighted distance along the straight line from the higher charge's minimum (x = 0) to the lower's (x = 1). A charge's relaxation energy is its energy at the other's structure above its own minimum. Its phonon energy is from the cell's curvature along Q about that minimum, and its Huang–Rhys factor counts the phonons in its relaxation. A barrier on the curves is the least classical energy at which the two states meet, with the carrier at its band's edge. Tunnelling or a crossing off the line can make a real activation energy far lower, and a repulsive centre's field adds to it. Marcus's is (released − λ)²/4λ, for the mean relaxation energy λ, where the two are within twofold. A capture is inverted if it releases more than the final charge's relaxation energy. Light's energies are vertical ones, between the level and that band's edge. They're given where they lie in the gap and both charges keep the carrier on the defect, and don't show that it glows. A width is at half height, for a Gaussian. It takes one vibration along the line for all those in the cell, and so is narrower than they would give wherever soft and stiff ones both take part. A cross-section is for direct capture by many phonons alone, into one final structure, and is the coefficient over √(3kT/m), with the density-of-states mass. It leaves out capture through excited or hydrogen-like states, other vibrations, Auger capture and light, so a real one can be far larger. The carrier is taken to be in its band, though many oxides trap holes by themselves. A host's atom between the sites, with an empty site beside it, has sometimes just swung aside by about 1 Å, with its bonds whole. A small v is a vacancy.", "notes_with_values_in_HSE06_unless_they_name_another_method": ["Some of these results are doubtful; see the notes after them."], "band_gap_eV": {"HSE06": 3.38, "DD-r²SCAN": 3.94, "HISS": 3.92, "r²SCAN": 2.71}, "level_above_valence_band_eV": {"HSE06": 1.99, "DD-r²SCAN": 2.1, "HISS": 2.2, "r²SCAN": 1.49}, "distance_between_the_minima_u½Å": {"HSE06": 6.32, "DD-r²SCAN": 6.34, "HISS": 6.71, "r²SCAN": 5.45}, "longest_move_of_an_atom_Å": {"HSE06": 0.61, "DD-r²SCAN": 0.62, "HISS": 0.59, "r²SCAN": 0.67}, "part_of_each_relaxation_energy_from_ions_beyond_the_cell_eV": 0.08, "states": [{"charge": 0, "net_spin_μB": 0, "structure_in_HSE06": "One S lies 0.81 Å from a 4-fold site of Zn, with 3 S at 2.17 to 2.63 Å.", "relaxation_energy_eV": {"HSE06": 0.96, "DD-r²SCAN": 0.95, "HISS": 1.15, "r²SCAN": 0.81}, "phonon_energy_meV": {"HSE06": 17, "DD-r²SCAN": 18, "HISS": 21, "r²SCAN": 17}, "Huang_Rhys_factor": {"HSE06": 53.0, "DD-r²SCAN": 52.0, "HISS": 53.0, "r²SCAN": 44.0}}, {"charge": -1, "net_spin_μB": 1, "structure_in_HSE06": "One S lies between the sites, with 2 S at 2.07 to 2.69 Å. A 4-fold site of Zn is empty, 1.05 Å from the S.", "relaxation_energy_eV": {"HSE06": 1.24, "DD-r²SCAN": 1.3, "HISS": 1.51, "r²SCAN": 1.28}, "phonon_energy_meV": {"HSE06": 16, "DD-r²SCAN": 16, "HISS": 17, "r²SCAN": 18}, "Huang_Rhys_factor": {"HSE06": 76.0, "DD-r²SCAN": 78.0, "HISS": 88.0, "r²SCAN": 67.0}}], "electron_capture": {"reaction": "S_Zn(0) + e⁻ → S_Zn(-1)", "centre": "neutral", "energy_released_eV": {"HSE06": 1.39, "DD-r²SCAN": 1.84, "HISS": 1.72, "r²SCAN": 1.22}, "barrier_rests_on_an_extended_curve_in": "HSE06, DD-r²SCAN, HISS and r²SCAN", "barrier_on_the_curves_eV": {"HSE06": 0.0, "DD-r²SCAN": 0.06, "HISS": 0.01, "r²SCAN": 0.0}, "Marcus's_barrier_eV": {"HSE06": 0.02, "DD-r²SCAN": 0.11, "HISS": 0.03, "r²SCAN": 0.01}, "emitted_light_eV": {"HSE06": 0.15, "DD-r²SCAN": 0.54, "HISS": 0.21}, "absorbed_light_that_frees_the_carrier_eV": {"HSE06": 2.35, "DD-r²SCAN": 2.79, "HISS": 2.87, "r²SCAN": 2.03}, "direct_multiphonon_cross_section_at_300_K_cm²": {"HSE06": 1.8e-15, "DD-r²SCAN": 2.5e-16, "HISS": 1.8e-15, "r²SCAN": 9.4e-16}, "its_range_among_the_hybrids_in_decades": 0.9, "in_HSE06": {"coupling_eV_per_u½Å": 0.0043, "coupling_taken_at": "S_Zn(-1)", "Sommerfeld_factor_at_300_K": 1.0, "coefficient_at_300_K_cm³_per_s": 4.8e-08, "cross_section_cm²": {"150 K": 3.2e-15, "450 K": 1.3e-15}, "its_activation_energy_near_300_K_eV": -0.02}}, "hole_capture": {"reaction": "S_Zn(-1) + h⁺ → S_Zn(0)", "centre": "attractive", "energy_released_eV": {"HSE06": 1.99, "DD-r²SCAN": 2.1, "HISS": 2.2, "r²SCAN": 1.49}, "barrier_rests_on_an_extended_curve_in": "HSE06, DD-r²SCAN and HISS", "barrier_on_the_curves_eV": {"HSE06": "0.4 to 0.7, by where the extension begins", "DD-r²SCAN": "0.6 to 0.9, by where the extension begins", "HISS": "0.6 to 0.8, by where the extension begins", "r²SCAN": "not found, as the level stops moving"}, "Marcus's_barrier_eV": {"HSE06": 0.18, "DD-r²SCAN": 0.21, "HISS": 0.14, "r²SCAN": 0.05}, "emitted_light_eV": {"HSE06": 1.03, "DD-r²SCAN": 1.14, "HISS": 1.06, "r²SCAN": 0.68}, "its_width_at_0_K_eV": {"HSE06": 0.25, "DD-r²SCAN": 0.24, "HISS": 0.25, "r²SCAN": 0.23}, "absorbed_light_that_frees_the_carrier_eV": {"HSE06": 3.23, "DD-r²SCAN": 3.39, "HISS": 3.71}, "no_cross_section": "The curves give none."}, "agreement_between_methods": {"the_level_lies": {"in the gap's upper half": "HSE06, DD-r²SCAN, HISS and r²SCAN"}, "the_electron's_capture_is": {"inverted": "HSE06, DD-r²SCAN and HISS", "not inverted": "r²SCAN"}, "the_hole's_capture_is": {"inverted": "HSE06, DD-r²SCAN, HISS and r²SCAN"}, "range_of_λ_among_the_hybrids_as_percent_of_its_mean": 19}, "atoms_in_HSE06": {"orbital_that_takes_the_carrier": "By Löwdin's projections at x = 0.5 and one k-point, which can make like atoms differ, it has 45% on S1 (mostly p), 24% on S2 (mostly p) and 14% on S4 (mostly p), and 1% on the half of the atoms that is furthest from the defect.", "bonds_and_near_distances_that_change_most_Å_from_0_to_-1": ["S2–S1 2.171 → 2.775", "Zn3–S2 2.481 → 2.274", "Zn4–S2 2.391 → 2.273", "Zn2–S3 2.477 → 2.359", "S3–S1 2.174 → 2.073", "Zn1–S2 2.368 → 2.276"], "columns": "atom | place at x = 0, in Å from the defect's middle | move to x = 1, in Å | moments at x = 0 and 1, in μB | Bader charges likewise", "nearest_atoms": ["S1 | 0.00 0.00 0.00 | 0.46 -0.08 -0.40 | 0.00 0.53 | 0.12 -0.08", "S2 | -0.92 -0.97 1.71 | -0.10 0.18 0.13 | 0.00 0.14 | -0.63 -0.89", "S3 | 1.71 -0.98 -0.92 | 0.34 -0.12 -0.33 | 0.00 0.08 | -0.64 -0.66", "S4 | -1.11 2.13 -1.09 | 0.03 -0.08 0.11 | 0.00 0.11 | -0.89 -0.89", "Zn1 | -2.38 -2.23 0.34 | 0.11 0.15 0.11 | 0.00 0.00 | 0.98 0.98", "Zn2 | 3.06 0.62 -2.24 | 0.15 0.00 -0.13 | 0.00 0.02 | 0.99 0.98", "Zn3 | -2.25 0.63 3.07 | -0.05 -0.04 0.05 | 0.00 0.02 | 0.99 0.97", "Zn4 | 0.52 -2.19 3.18 | -0.16 0.11 -0.07 | 0.00 0.01 | 0.98 0.98"]}, "curves_in_HSE06": {"columns": "x | Q in u½Å | the cell's energy in eV above its own minimum, of S_Zn(0) | of S_Zn(-1). Brackets mark a point that the curve leaves out, as one charge's electrons are changing their state there or before it, and a dash one that wasn't obtained.", "points": ["-1.08 | -6.83 | 2.568 | –", "-0.82 | -5.18 | 1.411 | –", "-0.57 | -3.63 | 0.635 | –", "-0.34 | -2.15 | 0.199 | (1.493)", "0.00 | 0.00 | 0.000 | (1.159)", "0.17 | 1.05 | 0.035 | 0.858", "0.33 | 2.11 | 0.129 | 0.556", "0.50 | 3.16 | 0.265 | 0.311", "0.67 | 4.21 | 0.437 | 0.136", "0.83 | 5.27 | 0.641 | 0.034", "1.00 | 6.32 | 0.875 | 0.000", "1.34 | 8.46 | 1.434 | 0.131", "1.73 | 10.94 | (2.152) | 0.576", "2.17 | 13.69 | – | 1.395", "2.60 | 16.46 | – | 2.637"]}, "host_crystal": {"primitive_cell_Å": ["2.6951 -2.6951 0.0000", "-2.6951 0.0000 -2.6951", "2.6951 2.6951 0.0000"], "supercell_matrix": [[-3, 0, 3], [-3, 0, -3], [-3, -6, -3]], "nearest_image_Å": 16.2, "means_over_directions_in_r²SCAN": {"optical_permittivity": 5.43, "static_permittivity": 8.53, "mean_longitudinal_optical_phonon_meV": 42}, "masses_of_one_band_and_valley_in_HSE06": {"electron": {"density_of_states": 0.2, "harmonic_mean": 0.2}, "hole": {"density_of_states": 1.0, "harmonic_mean": 0.39}}}, "notes_on_the_results": {"notes_with_values_in_HSE06_unless_they_name_another_method": ["At the other charge's structure S_Zn(0) has a lower electronic state than the one whose values are given: by 0.07 eV in DD-r²SCAN (net spin 0 μB), 0.06 eV in HISS (net spin 0 μB) and 0.05 eV in r²SCAN (net spin 0 μB).", "In HSE06, DD-r²SCAN and HISS the curves leave out one or more points at or between the minima, from where the energy or slope breaks from their trend, so barriers beyond that are less sure.", "In HSE06, DD-r²SCAN and r²SCAN an atom moves by over 0.6 Å, so one straight vibration describes the change only roughly.", "In r²SCAN the level stops moving along the line before it reaches the valence band. An excited state, which an extended curve may follow, or other motions could still take it there, so this doesn't show that holes are captured slowly.", "In r²SCAN the carrier changes its orbital on the defect between the minima. The curves keep to one orbital, so barriers beyond that change are less sure."]}, "run_times": ["HSE06 relaxation and search for lower electronic states in our DFT code, 3 runs (216 atoms): 24 to 42 s each on one H100.", "HSE06 in our DFT code: both charges' relaxations, the points of both curves, and the searches for lower electronic states (216 atoms): 274 s on one H100.", "HSE06 relaxation of the perfect supercell, and band edges in the primitive cell, in our DFT code (216 atoms): 21 s on one H200.", "HSE06 electron–phonon couplings with the band edges in our DFT code (216 atoms): 190 s on one H100.", "DD-r²SCAN in our DFT code: both charges' relaxations, the points of both curves, and the searches for lower electronic states (216 atoms): 439 s on one H100.", "DD-r²SCAN relaxation of the perfect supercell, and band edges in the primitive cell, in our DFT code (216 atoms): 14 s on one H200.", "HISS in our DFT code: both charges' relaxations, the points of both curves, and the searches for lower electronic states (216 atoms): 506 s on one H100.", "HISS relaxation of the perfect supercell, and band edges in the primitive cell, in our DFT code (216 atoms): 30 s on one H200.", "r²SCAN in our DFT code: both charges' relaxations, the points of both curves, and the searches for lower electronic states (216 atoms): 2,886 s on 32 vCPUs (AMD EPYC 9755).", "r²SCAN relaxation of the perfect supercell, and band edges in the primitive cell, in our DFT code (216 atoms): 44 s on 32 vCPUs (Intel Xeon)."]}